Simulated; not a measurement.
{"formula": "HgIn4As4Se", "space_group": "R3m", "property": "point defect", "of": {"defect": "As on Se's site"}, "method": {"name": "r²SCAN+rVV10 supercell at one k-point, searched from several starting structures in PBEsol, corrected for its size, and set against HSE06's band edges", "program": "VASP 6.6.1, with our DFT code for the band edges and the permittivity, and pydefect 0.10.1 for the correction", "known_error": "This sort of defect wasn't checked systematically, but donors' levels deeper than 0.1 eV were 0.4 eV from measured ones on average, and anion vacancies' 0.6 eV; formation energies were 0.5 eV off for Schottky and Frenkel pairs, nearly all in halides, and a like calculation of neutral oxygen vacancies was 0.8 eV off; those tests had no host whose gap r²SCAN closes."}, "notes": ["Charges from +1 to −1 were calculated, in a supercell of 70 atoms whose images lie 11.4 Å apart. There, at one mean-value k-point, away from Γ, VASP relaxed ten defect structures with PBEsol, and then, with r²SCAN+rVV10, the best at each charge that the defect held. A relaxation stops, often at its first step in the second functional, once it is predicted to gain under 4 meV more in the first or 8 meV in the second, and that gain is counted. One that runs out of steps may have up to 50 meV left. The size correction (after Kumagai and Oba) uses a static permittivity of 14.5 to 15.3 by axis, from our DFT code's perturbation theory with r²SCAN. That functional gives this crystal next to no gap, so the permittivity is a rough one, from a coarse k-mesh that avoids the points of high symmetry."], "caution": "Some of these results are doubtful; see the notes after them.", "structure": {"cell": {"a": 4.304, "c": 52.931}, "sites": [["Hg", "3a", 0, 0, 0], ["In", "3a", 0, 0, 0.1972], ["In", "3a", 0, 0, 0.3978], ["In", "3a", 0, 0, 0.5965], ["In", "3a", 0, 0, 0.7975], ["As", "3a", 0, 0, 0.0483], ["As", "3a", 0, 0, 0.2471], ["As", "3a", 0, 0, 0.4477], ["As", "3a", 0, 0, 0.8474], ["Se", "3a", 0, 0, 0.6458]], "relaxed_in": "r²SCAN+rVV10", "starting_structure": "a calculated one, made by putting other elements into a structure from the Materials Project or the Crystallography Open Database and relaxing it with the learned potential PET-OMat"}, "values": {"host_band_gap_eV": 0.3, "stable_charges": [0, -1], "transition_levels": [{"charges": "0/-1", "above_valence_band_eV": 0.03, "below_conduction_band_eV": 0.27, "kind": "shallow acceptor"}], "formation_energy_with_fermi_level_at_valence_band_top_eV": {"+1": 1.12, "0": 0.93, "-1": 0.96}, "formation_energy_with_fermi_level_in_mid_gap_eV": 0.81, "growth_for_these_energies": {"favours_the_defect": "most", "chemical_potentials_from_elements_at_0_K_eV": {"As": 0.0, "Se": -0.65}, "in_equilibrium_with": ["the phases into which the crystal would decompose, in its place", "elemental As", "elemental Hg", "solid InAs from the Materials Project", "solid HgIn₃AsSe₄ (structure by analogy)"]}}, "ground_state": {"method": "r²SCAN+rVV10", "program": "our DFT code", "energy_above_hull_meV_per_atom": 10, "magnetic_order": "none"}, "notes_on_the_results": {"notes": ["Aligned by the mean electrostatic potential, HSE06's valence-band top lies 0.15 eV below r²SCAN+rVV10's, and its conduction-band bottom 0.14 eV above r²SCAN+rVV10's, whose gap is 0.01 eV with the supercell's settings. Since its bands meet or nearly do, r²SCAN+rVV10's edges needn't be the same states as HSE06's, so whatever rests on them is rough. Spin–orbit coupling is left out, and may narrow that gap by up to a few tenths of an eV. Unless it is said below, a deep level stays put while those edges move, so its depth changes by that edge's shift.", "The level (0/−1) is shallow: no deeper state of its hole was found by a search that began in PBEsol, and a hydrogen-like model with a calculated band mass of 0.51 free-electron masses binds it by roughly 0.031 eV. No positive state was found to be stable in the gap (though the crossing (+1/−1) lies only 0.08 eV inside the valence band).", "At a charge of −1, it has 1 In at 2.56 Å and 3 Hg at 2.57 Å, where Se had 1 In at 2.60 Å and 3 Hg at 2.72 Å.", "At a charge of +1 it or the atoms near it can rearrange, but the best such structure that was found misses being stable by 0.19 eV where it comes nearest: it has 1 Se at 2.50 Å, 2 Hg at 2.58 to 2.74 Å and 1 In at 2.64 Å, where Se had 1 In at 2.60 Å and 3 Hg at 2.72 Å (of which 1 Hg is now 3.83 Å away), and lies 0.9 Å off the site, and one Se atom has moved 1.0 Å towards the defect's site.", "These energies put the crystal 10 meV per atom above its competing phases of other formulas, which is within the functional's error, so it is taken as level with them, which narrows the chemical potentials' range or fixes them.", "With so narrow a gap in r²SCAN the bands are far from parabolic, so the band mass is rough, and so is a shallow level's depth. Only the nearest neighbours are listed, so longer bonds may be left out.", "The remaining notes are on the crystal's structure and ground state.", "The ground state's bands, in r²SCAN+rVV10, touch or overlap only slightly, and that functional can close a real gap."]}, "run_times": {"this_property": ["Our DFT code, r²SCAN single point, 2 runs (10 atoms): 14 s (49 k-points) and 35 s (361 k-points) on 4 vCPUs (AMD EPYC).", "Our DFT code, r²SCAN single point with band energies, 2 runs (10 atoms, 196 k-points): 16 s (bands at 88 k-points) and 42 s (bands at 280 k-points) on 16 vCPUs (AMD EPYC).", "Our DFT code, r²SCAN single point with band energies (10 atoms, 196 k-points, bands at 3 k-points): 23 s on 4 vCPUs (AMD EPYC).", "Our DFT code, HSE06 single point (10 atoms, 64 k-points): 71 s on 16 vCPUs (AMD EPYC).", "Our DFT code, HSE06 single point with band energies, 2 runs (10 atoms, 64 k-points, bands at 3 k-points): 86 s to 1.9 min each on 16 vCPUs (AMD EPYC).", "Our DFT code, r²SCAN single point with band energies (10 atoms, 100 k-points, bands at 4 k-points): 10 s on 4 vCPUs (AMD EPYC).", "Our DFT code, r²SCAN DFPT permittivity and Born charges with their ground state (10 atoms, 25 k-points): 10 min on 4 vCPUs (Intel Xeon Platinum 8488C).", "Our DFT code, r²SCAN DFPT Γ-point phonons with their ground state (10 atoms, 25 k-points): 34 min on 4 vCPUs (AMD EPYC).", "pydefect, finite-size charge corrections, 9 runs: 2 to 3 s each on 4 vCPUs, summing to 23 s.", "Its runs, timed or not, include those on the perfect crystal, and any on an element, but not those behind its hull of competing phases."]}}